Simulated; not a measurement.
{"formula": "ErMnSi", "space_group": "Pnma", "property": "magnetic ground state among collinear orders", "method": {"name": "r²SCAN", "program": "our DFT code", "known_error": "On metals of V to Ni other than oxides and halides in our tests, it told rightly whether a magnet has a net moment or is an antiferromagnet in 82 of 96, made strong magnets' net moments 14% too large on average, and gave moments to 13 of 22 that have no magnetic order. Its competing phases and elements may have used one too. Put on one zero, their energies agreed within 0.13 meV per atom in nine of ten, but about one magnetic run in fifty ended in another state."}, "notes": ["The moments are spins alone, and a site's is that within a sphere whose radius is about 0.4 of its atom's shortest bond.", "Er is calculated as trivalent, with its 4f electrons held in the core, so their moment and levels are left out. Its PAW file is pslibrary's, regenerated with an added f projector that was set by agreement with VASP.", "r²SCAN can give a metal moments that are too large, or that the real one lacks, and can choose the wrong order.", "r²SCAN's large moments on Mn made several metals' volumes over 5% too large in our tests."], "caution": "Some of these results are doubtful; see the notes after them.", "structure": {"cell": {"a": 6.892, "b": 4.083, "c": 7.892}, "sites": [["Er", "4c", 0.0188, 0.25, 0.184], ["Mn", "4c", 0.1454, 0.25, 0.563], ["Si", "4c", 0.2777, 0.25, 0.8848]], "relaxed_in": "r²SCAN", "starting_structure": "a calculated one from the Materials Project"}, "values": {"magnetic_order_without_4f_moments": "antiferromagnetic", "kind_of_order_is_decided_in_this_method": true, "net_moment_without_4f_moments_μB_per_formula_unit": 0.0, "site_moments_without_4f_moments_μB": {"Er": [0.05, -0.05], "Mn": [3.56, -3.56]}, "list_of_orders": [{"order": "the ground state's order (spins opposed in all of the Mn–Mn pairs at 2.91 Å and none at 4.68 Å)", "energy_meV_per_magnetic_atom": -91}, {"order": "spins opposed in all of the Mn–Mn pairs at 2.91 Å and half at 4.68 Å", "energy_meV_per_magnetic_atom": -78}, {"order": "spins opposed in none of the Mn–Mn pairs at 2.91 Å and all at 4.68 Å", "energy_meV_per_magnetic_atom": -68}, {"order": "spins opposed in half of the Mn–Mn pairs at 2.91 Å and half at 4.68 Å", "energy_meV_per_magnetic_atom": -66}, {"order": "parallel spins", "energy_meV_per_magnetic_atom": 0}]}, "ground_state": {"method": "r²SCAN", "program": "our DFT code", "energy_above_hull_meV_per_atom": 0}, "notes_on_the_results": {"notes": ["By their coarse meshes of k-points, the list's energies can be several meV off.", "Learned potentials relaxed some other structures of this formula and put them higher, and DFT didn't calculate them, so one may still be lower.", "Spins are opposed in all of the Mn–Mn pairs at 3.03 Å and in none at 4.08 Å. The spins form alternating (010) layers, 2.0 Å apart.", "This is the lowest state found from 12 collinear starts. The list's distances and energies, per Mn, are from rougher runs with fewer k-points, on the structure relaxed from parallel spins. With the two compared states relaxed and with the full k-points, this state lies 129 meV per Mn below parallel spins. The list leaves out further states, from −65 up.", "By our own fit to the orders' energies, the couplings compete. So a non-collinear order, which this search leaves out, may be lower."]}}